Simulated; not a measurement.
{"material": "amorphous Si₄O₅N₂", "defect": "interstitial N", "method": "These results are calculated by density functional theory, in the hybrid HSE06 unless a key names another functional. The film is modelled by 6 periodic cells, with no surface, which were chosen from 32 for a low energy, a wide gap and few dangling bonds. First learned NEP potentials quenched them from the melt at about 4 K/ps and a chosen density, with springs against gas molecules, and the learned PET-MAD-S 1.6 annealed those. r²SCAN then aged each by keeping whichever of over 100 local disturbances lowered it, and r²SCAN+rVV10 relaxed it to zero stress. Plain r²SCAN then relaxed its atoms once more. Each site is a random hollow of a cell. The film only relaxes about the defect, and isn't melted or annealed with it. The search can move the defect by a bond or more, and to another place at each charge. Our plane-wave PAW DFT code relaxed each charge at fixed volume and spin, first in r²SCAN (500 eV) from distorted starts and from the neighbouring charges' structures, and then in HSE06 (450 eV) from the best of those, at the k-point (¼, ¼, ¼), with Γ too for the band edges. Spin–orbit coupling and zero-point motion are left out. Charged cells have Kumagai and Oba's correction, and vertical levels that of Gake et al., both in our own code, with the film's dielectric constants from perturbation theory in r²SCAN, at Γ in one to three of its cells.", "known_error": "In our tests, mostly on vacancies, H and main-group guests in oxides and nitrides, a site's thermodynamic level in HSE06 moved by 0.05 eV in VASP at the same structures (root mean square), by 0.2 in a cell four times as large, and by 0.2 with 60% more starts, which moved a mean of six sites by 0.1. Most hardly moved, and a few by 1 eV or more. Those starts moved HSE06's vertical levels by 0.4 eV, and formation energies in both HSE06 and r²SCAN by 0.2, apart from two sites in Si₃N₄. Where we compared them, HSE06's gaps of such cells lay from about 1.5 eV under measured ones (SiO₂ and AlN) to about 1 over (Nb₂O₅), so whether a level near an edge is in a real film's gap isn't settled.", "check_against_measurements": "We found no measured level of an identified defect in an amorphous nitride. In HSE06, eleven vertical levels in amorphous oxides were 0.9 eV from measured absorption, photoemission and detrapping energies (root mean square), which misses our bar of 0.6, though an absorption also has the attraction that these leave out. The error in a change was 1.2 eV, against 2.1 for predicting none. HSE06's thermodynamic levels in two silicate glasses failed against redox potentials in melts: under 80% of pairs were in order, and changes were worse than predicting none. A melt compensates each charge and these cells don't, and the errors follow the defect's charge, by about 1 eV for each unit.", "warnings": ["Some of these results are doubtful; see the notes after them."], "definitions": "A level is the Fermi level at which two relaxed charges are equal in energy, whatever barrier lies between them. A vertical level keeps the atoms of its first charge, and has no attraction between electron and hole. Each method's edges are its own highest filled and lowest empty levels of the same cell with nothing added. They can be tail states, and they and the film's own traps can lie on the miscoordinated atoms that a fast quench leaves. U is the level at which a charge gains an electron less that at which it loses one. It is given only at sites where every carrier is on or beside the defect, so its mean needn't be the difference of the mean levels. A carrier counts as spread if under about half of it lies in a sphere of 15 atoms' volume. So small a cell can't hold a shallow, hydrogen-like state. A state with no unpaired electron is spin-restricted. Each method has its own state of each charge, which is the lowest that it found, except that one with a spread carrier has to be 0.7 eV lower to count, and one with a carrier trapped elsewhere 0.5 eV. Charges that weren't tried can be lower, as the film itself can trap further carriers. A bond is any contact within 0.45 Å of the covalent radii's sum that no third atom bridges at over 80°. Formation energies have the Fermi level at the method's own valence edge, and exchange atoms with N₂ molecules. They leave out what the glass itself gained, where undoing the defect shows a gain. An atom's spin or share is that in its Voronoi cell.", "charges_tried": ["+1", "0", "−1", "−2"], "charges_left_out_as_too_large_for_the_cell": ["−3"], "site": "2 of 6", "place_angstrom": [5.31, 7.35, 8.72], "the_host_cells_atoms_by_number_of_bonds_in_r2scan": {"N": {"3": 20}, "O": {"2": 50}, "Si": {"4": 40}}, "structure_before_relaxing_made_from_the_r2scan_host": {"lattice_angstrom": [[11.634, -0.256, 0.171], [-0.246, 10.845, -0.217], [0.17, -0.221, 11.274]], "positions_angstrom": {"N1": [8.32, 10.47, 7.7], "N2": [6.98, 2.44, 10.48], "N3": [9.08, 9.71, 2.35], "N4": [3.96, 1.21, 9.97], "N5": [8.33, 8.08, 0.65], "N6": [2.62, 1.89, 1.25], "N7": [1.81, 10.09, 5.14], "N8": [1.41, 1.36, 3.61], "N9": [5.89, -0.08, 9.21], "N10": [10.74, 10.32, 4.77], "N11": [5.42, 3.19, 5.36], "N12": [10.48, 3.26, 8.0], "N13": [1.07, 9.55, 2.85], "N14": [8.21, -0.28, 4.99], "N15": [11.22, 9.08, 0.45], "N16": [10.86, 7.43, 2.22], "N17": [5.6, 4.95, 9.58], "N18": [10.18, 1.37, 3.58], "N19": [5.34, 3.08, 8.09], "N20": [-0.11, 7.8, 4.72], "O21": [5.24, 10.31, 4.9], "O22": [11.15, 0.43, 7.83], "O23": [4.52, 2.61, 2.85], "O24": [7.87, 3.74, 8.15], "O25": [1.38, 0.36, 10.49], "O26": [5.9, 7.86, 4.61], "O27": [11.75, 2.07, 5.91], "O28": [9.12, 4.36, 5.88], "O29": [1.71, 5.86, 5.17], "O30": [5.25, 1.02, 0.85], "O31": [6.88, 5.55, 5.53], "O32": [10.81, 0.75, 0.96], "O33": [8.95, 2.41, 1.3], "O34": [11.31, 6.09, 7.1], "O35": [4.63, 5.37, 6.89], "O36": [10.32, 8.5, 7.99], "O37": [0.43, 4.8, 9.52], "O38": [9.09, 1.88, 6.39], "O39": [10.16, 10.27, 9.82], "O40": [7.41, 8.49, 9.22], "O41": [11.44, 5.17, 3.67], "O42": [3.54, 6.33, 0.11], "O43": [1.93, 2.99, 10.53], "O44": [6.6, 1.35, 3.65], "O45": [4.68, 5.6, 4.21], "O46": [3.8, 8.44, 5.98], "O47": [1.3, 2.67, 8.06], "O48": [5.39, 4.92, 1.01], "O49": [9.62, 3.59, 10.44], "O50": [6.78, 3.88, 3.09], "O51": [9.83, 5.87, 9.06], "O52": [6.67, 6.44, 2.63], "O53": [2.02, 3.88, 3.31], "O54": [6.73, 1.18, 6.71], "O55": [2.93, 9.96, 7.92], "O56": [6.09, 7.11, 11.06], "O57": [4.26, 7.54, 2.4], "O58": [2.06, 6.27, 2.49], "O59": [3.76, 0.11, 2.95], "O60": [8.78, 6.82, 6.79], "O61": [7.9, 4.72, 0.89], "O62": [6.95, 9.66, 11.48], "O63": [6.14, 9.01, 7.02], "O64": [4.24, 1.04, 7.07], "O65": [9.13, 6.36, 4.19], "O66": [6.45, 9.67, 2.68], "O67": [0.09, 3.08, 1.82], "O68": [2.95, 4.62, 8.71], "O69": [2.01, 8.18, 0.84], "O70": [1.51, 8.06, 6.86], "Si71": [2.51, 9.27, 6.49], "Si72": [5.29, 8.89, 5.67], "Si73": [1.54, 2.6, 2.43], "Si74": [11.56, 1.11, 4.63], "Si75": [6.72, -0.16, 4.16], "Si76": [0.34, 9.4, 4.43], "Si77": [10.49, 4.37, 9.31], "Si78": [3.0, 7.06, 1.46], "Si79": [7.26, 8.17, 10.78], "Si80": [9.61, -0.23, 3.99], "Si81": [10.37, 1.9, 1.97], "Si82": [0.77, 6.97, 5.93], "Si83": [4.51, 4.57, 8.3], "Si84": [0.61, 8.67, 1.5], "Si85": [8.27, 3.31, 0.14], "Si86": [5.83, 2.75, 3.75], "Si87": [5.39, 4.93, 5.53], "Si88": [6.72, 4.99, 1.93], "Si89": [8.46, 5.8, 5.57], "Si90": [2.5, 1.51, 10.84], "Si91": [2.34, -0.09, 3.72], "Si92": [1.65, 3.8, 9.18], "Si93": [5.25, 5.72, 11.05], "Si94": [8.2, 0.55, 6.51], "Si95": [1.43, 5.33, 3.64], "Si96": [11.58, -0.48, 11.16], "Si97": [4.25, 0.28, 8.54], "Si98": [6.59, 3.53, 9.15], "Si99": [11.54, 2.0, 7.51], "Si100": [5.68, 1.1, 10.53], "Si101": [7.59, 9.44, 1.58], "Si102": [9.94, 10.1, 8.23], "Si103": [10.06, 6.89, 7.78], "Si104": [6.86, 9.72, 8.29], "Si105": [9.06, 3.33, 7.1], "Si106": [5.33, 6.9, 3.45], "Si107": [5.42, 2.12, 6.72], "Si108": [4.08, 1.36, 1.93], "Si109": [10.67, 6.61, 3.7], "Si110": [9.84, 8.48, 1.32], "N111": [5.31, 7.35, 8.72]}}, "gap_in_hse06_ev": 5.33, "gap_in_r2scan_ev": 4.35, "levels": [{"charges": "+1/0", "above_valence_edge_in_hse06_ev": 0.86, "below_conduction_edge_in_hse06_ev": 4.46, "above_valence_edge_in_r2scan_ev": 0.15}, {"charges": "0/−1", "above_valence_edge_in_hse06_ev": 3.05, "below_conduction_edge_in_hse06_ev": 2.27, "above_valence_edge_in_r2scan_ev": 2.33}, {"charges": "−1/−2", "above_valence_edge_in_hse06_ev": 3.78, "below_conduction_edge_in_hse06_ev": 1.55, "above_valence_edge_in_r2scan_ev": 2.72}], "vertical_levels": [{"from_charge": "+1", "to_charge": "0", "above_valence_edge_in_hse06_ev": 2.44, "below_conduction_edge_in_hse06_ev": 2.89}, {"from_charge": "0", "to_charge": "+1", "above_valence_edge_in_hse06_ev": -0.53, "below_conduction_edge_in_hse06_ev": 5.86, "notes_on_hse06": ["Here it lies within the valence band."]}, {"from_charge": "0", "to_charge": "−1", "above_valence_edge_in_hse06_ev": 4.59, "below_conduction_edge_in_hse06_ev": 0.73}, {"from_charge": "−1", "to_charge": "0", "above_valence_edge_in_hse06_ev": 1.43, "below_conduction_edge_in_hse06_ev": 3.9}, {"from_charge": "−2", "to_charge": "−1", "above_valence_edge_in_hse06_ev": 1.26, "below_conduction_edge_in_hse06_ev": 4.07}], "u_by_charge_in_hse06_ev": {"0": 2.19, "−1": 0.73}, "states_in_hse06": [{"charge": "+1", "unpaired_electrons": 0, "carriers": "on or beside the defect", "lowest_of_the_charges_tried_at_fermi_levels": "below 0.86 eV", "formation_energy_in_hse06_ev": 1.56, "formation_energy_in_r2scan_ev": 2.15, "correction_included_in_hse06_ev": 0.43, "bonds_of_the_added_N": "N at 1.25, Si at 1.80, Si at 1.83 Å", "N_atoms_that_moved_over_1.2_angstrom_and_may_have_moved_the_defect": 1, "new_bonds_between_anions": ["N17–N111 at 1.25 Å"], "unpaired_electrons_tried_in_either_method": [0, 2], "starts": {"HSE06": 1, "r²SCAN": 24}, "largest_force_ev_per_angstrom": 0.03, "relaxed_positions_of_atoms_that_moved_over_0.15_angstrom": {"N17": [6.55, 4.87, 9.78], "O24": [7.99, 3.52, 7.91], "O28": [9.2, 4.35, 5.75], "O38": [9.21, 1.79, 6.26], "O42": [3.39, 6.42, 0.22], "O48": [5.37, 5.08, 0.96], "O56": [5.94, 7.37, 11.08], "O58": [1.99, 6.38, 2.61], "O62": [7.04, 9.81, 11.44], "Si78": [2.91, 7.17, 1.59], "Si93": [5.11, 6.03, 11.22], "Si98": [6.87, 3.28, 9.0], "Si105": [9.24, 3.25, 6.91], "N111": [5.38, 5.26, 9.62]}}, {"charge": "0", "unpaired_electrons": 1, "carriers": "on or beside the defect", "lowest_of_the_charges_tried_at_fermi_levels": "above 0.86 eV and below 3.05 eV", "formation_energy_in_hse06_ev": 2.43, "formation_energy_in_r2scan_ev": 2.3, "bonds_of_the_added_N": "N at 1.38, Si at 1.70, Si at 1.72 Å", "N_atoms_that_moved_over_1.2_angstrom_and_may_have_moved_the_defect": 1, "new_bonds_between_anions": ["N17–N111 at 1.38 Å"], "atoms_with_most_spin": [{"atom": "N17", "spin": 0.63, "from_the_added_atom_angstrom": 1.4, "bonds": "N at 1.38, Si at 1.74 Å"}, {"atom": "N111", "spin": 0.26}], "unpaired_electrons_tried_in_either_method": [1, 3], "starts": {"HSE06": 1, "r²SCAN": 25}, "largest_force_ev_per_angstrom": 0.045, "relaxed_positions_of_atoms_that_moved_over_0.15_angstrom": {"N17": [6.6, 5.05, 9.69], "O24": [7.98, 3.47, 7.96], "O38": [9.21, 1.77, 6.28], "O42": [3.42, 6.38, 0.24], "O56": [5.93, 7.36, 11.17], "O58": [1.99, 6.38, 2.59], "Si78": [2.94, 7.15, 1.57], "Si93": [5.13, 5.95, 11.12], "Si98": [6.83, 3.44, 9.07], "Si105": [9.2, 3.24, 6.95], "N111": [5.28, 5.38, 9.52]}}, {"charge": "−1", "unpaired_electrons": 0, "carriers": "on or beside the defect", "lowest_of_the_charges_tried_at_fermi_levels": "above 3.05 eV and below 3.78 eV", "formation_energy_in_hse06_ev": 5.48, "formation_energy_in_r2scan_ev": 4.63, "correction_included_in_hse06_ev": 0.31, "bonds_of_the_added_N": "N at 1.56, Si at 1.66, Si at 1.68 Å", "N_atoms_that_moved_over_1.2_angstrom_and_may_have_moved_the_defect": 1, "new_bonds_between_anions": ["N17–N111 at 1.56 Å"], "other_minima": [{"uncorrected_energy_over_this_in_hse06_ev": 1.28, "unpaired_electrons": 0}], "unpaired_electrons_tried_in_either_method": [0, 2], "starts": {"HSE06": 2, "r²SCAN": 24}, "largest_force_ev_per_angstrom": 0.014, "relaxed_positions_of_atoms_that_moved_over_0.15_angstrom": {"N17": [6.49, 5.16, 9.78], "N19": [5.37, 3.3, 8.15], "O24": [7.93, 3.53, 8.05], "O35": [4.46, 5.37, 6.68], "O47": [1.25, 2.49, 8.16], "O56": [5.95, 7.3, 11.25], "O64": [4.29, 1.17, 7.14], "O68": [2.78, 4.56, 8.43], "Si83": [4.36, 4.72, 8.17], "Si98": [6.73, 3.61, 9.16], "Si107": [5.47, 2.24, 6.81], "N111": [5.08, 5.66, 9.32]}}, {"charge": "−2", "unpaired_electrons": 1, "carriers": "on or beside the defect", "lowest_of_the_charges_tried_at_fermi_levels": "above 3.78 eV", "formation_energy_in_hse06_ev": 9.25, "formation_energy_in_r2scan_ev": 7.35, "correction_included_in_hse06_ev": 1.11, "bonds_of_the_added_N": "Si at 1.65, Si at 1.66 Å", "N_atoms_that_moved_over_1.2_angstrom_and_may_have_moved_the_defect": 1, "atoms_with_most_spin": [{"atom": "O56", "spin": 0.52, "from_the_added_atom_angstrom": 2.5, "bonds": "Si at 1.58 Å"}, {"atom": "N111", "spin": 0.47}], "unpaired_electrons_tried_in_either_method": [1], "starts": {"HSE06": 1, "r²SCAN": 21}, "largest_force_ev_per_angstrom": 0.01, "relaxed_positions_of_atoms_that_moved_over_0.15_angstrom": {"N2": [7.24, 2.44, 10.56], "N3": [9.05, 9.85, 2.25], "N4": [3.68, 1.27, 9.81], "N5": [8.2, 8.44, 0.48], "N16": [10.71, 7.46, 2.23], "N17": [5.49, 4.74, 9.71], "O21": [5.28, 10.32, 4.75], "O25": [1.33, 0.22, 10.54], "O42": [3.43, 6.11, 0.25], "O43": [1.61, 2.87, 10.55], "O46": [3.84, 8.46, 5.83], "O49": [9.78, 3.72, 10.53], "O51": [10.01, 5.92, 9.05], "O55": [3.09, 9.91, 7.85], "O56": [7.81, 6.04, 10.07], "O61": [8.01, 4.73, 1.06], "O62": [7.4, 10.74, 11.36], "O66": [6.44, 9.91, 2.39], "O68": [2.97, 4.44, 8.75], "Si75": [6.75, -0.12, 4.01], "Si79": [7.4, 7.5, 10.51], "Si83": [4.52, 4.41, 8.37], "Si85": [8.41, 3.42, 0.19], "Si100": [6.48, 0.8, 10.82], "Si101": [7.62, 9.87, 1.25], "Si110": [9.7, 8.54, 1.31], "N111": [5.88, 7.16, 11.09]}}], "notes_on_the_results": {"warnings": ["HSE06 often shares a hole between two O in silica, as at five of our six sites of Al there, where spin resonance finds it on one."]}}